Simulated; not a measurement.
{"material": "I4/mmm In(110) on C2/c BiO₂(11-1)", "family": "metals on semiconductors and insulators", "design": {"substrate": "BiO2", "film": "In", "fit": 1}, "method": "One abrupt interface between two stoichiometric slabs in vacuum, at 0 K, with the film strained to the substrate. Indices are on the axes of each space group's standard setting. Each crystal was relaxed beforehand in r²SCAN+rVV10 in VASP. The learned potential PET-MAD ranked its faces and endings, and with D3 chose the arrangement, and but for magnetic metals and some other magnets set the film's thinning and inner displacements and each slab's far face, which DFT holds as they are. r²SCAN+rVV10 in our DFT code (PAW, 480 eV, dipole correction) relaxed up to 6 Å on each side of the interface, and the same atoms of each slab alone, for up to three pairs of endings. The values are those of the pair with the highest work of separation less the cost of its two cuts, which is the potential's less what the bare slabs gain in DFT. Band edges are those of the unstrained bulk crystals in HSE06, plus any spin–orbit shift from r²SCAN in VASP, lined up by the atoms' potentials in each slab's middle, and followed to the interface along any field there.", "check_against_measurements": {"summary": "The barriers were compared with published measurements on 249 pairs, whatever face was measured and with a pair's two barriers related by its measured gap, and were 0.45 eV off for electrons and 0.53 for holes (root mean square), with the largest misses on wide gaps. Their differences between two substrates under one metal beat predicting none, though for electrons only narrowly without the gaps of over 5 eV, but those between two metals on one substrate didn't: they were 0.44 eV off against 0.38, though 70% of those measured at 0.2 eV or more had the right sign. The works were compared with those of 62 pairs, mostly from liquid drops on ceramics or glass and then raised by 28% (the median by which the solid metals' calculated surface energies exceed their liquids' measured surface tensions), and were 0.76 J/m² too high on average, most of all on nitrides, SiC and diamond, and their differences were worse than predicting none (1.04 against 0.54 J/m²). The dipole is unchecked. Where two metals' barriers were calculated to differ by 0.65 eV or more, the measured difference was typically a third of that, so a ranking of metals is the calculation's, and may not hold in real contacts. The 25 electron barriers that were calculated at 0.6 eV or less, with 1.5 eV or more for holes, were 0.5 eV too low on average. About a fifth of the library was added after this comparison: most of its magnets, ordered alloys and semimetals, every crystal of over 24 atoms, and those with Pr, Nd or a noble gas. Eleven electron barriers with those metals, seven of them Cr's, were then 0.77 eV off, or 0.43 without Cr on BN, which was 2.2 eV too low. Three more were stopped unfinished.", "properties": {"electron barrier": {"bar": "missed, with an error in a change of substrate of 0.63 eV, against a bar of 0.40 and 1.31 for predicting no change", "least_change_taken_as_resolved": "0.65 eV"}, "hole barrier": {"bar": "missed, with an error in a change of substrate of 0.80 eV, against a bar of 0.40 and 1.71 for predicting no change", "least_change_taken_as_resolved": "0.8 eV"}}, "failed": {"a barrier's change between two metals on one substrate": "an error of 0.44 eV, against a bar of 0.40 and 0.38 for predicting no change", "work of separation": "an error in a change of 1.04 J/m², against a bar of 0.45 and 0.54 for predicting no change"}}, "warnings": ["Nothing tests how far the two crystals would react in time, or whether this interface could be grown. Other faces, endings or oxygen contents can give very different values."], "caution": "Some of these results are doubtful; see the notes after them.", "substrate": {"formula": "BiO2", "space_group": "C2/c", "face": "(11-1)", "cells_in_the_ending": 1, "outer_planes_before_relaxing": "BiO, O at 0.9 Å, O₂ at 1.8 Å, Bi₂O at 2.1 Å (the cut goes through a plane of Bi₂O₂, and leaves it partly filled, with BiO)", "on_the_relaxed_bare_face": "each element's outermost atom lies at a depth of 0.0 Å for O and 0.2 Å for Bi", "hse06_gap_eV": 2.31, "r2scan_rvv10_gap_without_spin_orbit_coupling_eV": 1.63, "spin_orbit_coupling_included": true, "bare_ionisation_energy_eV": 7.16, "bare_electron_affinity_eV": 4.85}, "film": {"formula": "In", "space_group": "I4/mmm", "face": "(110)", "cells_in_the_ending": 1, "outer_planes_before_relaxing": "In, In at 2.3 Å", "note": "The lattice lengths are the unstrained crystal's, and the bare levels the strained film's.", "bare_work_function_eV": 4.15}, "fit": "4 cells of In(110) on 1 of BiO₂(11-1), with [1-11] along [1-10], in 44.7 Å² and 80 atoms; the film is strained by +2.2% and −1.0% in the plane and −1.1% along its normal", "values": {"electron_barrier_eV": -0.06, "hole_barrier_eV": 2.37, "work_of_separation_J_per_m2": 2.6, "shortest_distance_across_A": 2.1, "interface_dipole_eV": -0.64}, "standard_errors": {"electron_barrier_eV": 0.2, "hole_barrier_eV": 0.2, "interface_dipole_eV": 0.2}, "definitions": {"electron_barrier_eV": "The substrate's conduction edge less the Fermi level.", "hole_barrier_eV": "The Fermi level less the substrate's valence edge.", "work_of_separation_J_per_m2": "The energy to part the interface into two relaxed slabs, with the film still strained.", "shortest_distance_across_A": "The shortest distance between an atom of the substrate and one of the film.", "interface_dipole_eV": "How far joining raises the film's levels against the substrate's, from where a common vacuum level puts them.", "standard_errors": "Rough allowances for tied endings, a field in a slab, charge in r²SCAN's bands or a semimetal's gap on the k-mesh. They aren't statistical, and leave out the method's own error."}, "search": ["the learned potential PET-MAD, with D3's dispersion, relaxed 32 placings, and has a work of separation of 2.83 J/m² for this one", "BiO₂ ends, before relaxing and in one cell of its face, in BiO, O at 0.9 Å, O₂ at 1.8 Å, Bi₂O at 2.1 Å (the cut goes through a plane of Bi₂O₂, and leaves it partly filled, with BiO)"], "other_endings": [], "bonding": "shortest distance across 2.10 Å (In–O, the film's atom first); contacts within 1.17 times their covalent radii and 0.7 Å of both atoms' shortest: In–O 17.9 per nm² at 2.10–2.26 Å", "structure": {"cell_A": [[6.696, 0.0, 0.0], [-3.074, 6.671, 0.0], [0.0, 0.0, 43.2]], "symbols": "O Bi O O O Bi Bi O O O O Bi Bi O O O O Bi Bi O O O O Bi Bi O O O O Bi Bi O O O O Bi Bi O O O O Bi Bi O O O O Bi Bi O O O O Bi Bi O O O Bi O In In In In In In In In In In In In In In In In In In In In", "substrate_atoms": 60, "positions_from_the_learned_potential_A": [[3.96, 3.48, 6.61], [-0.62, 3.84, 6.8], [-0.66, 5.94, 7.01], [3.41, 5.75, 8.47], [1.19, 3.73, 8.37], [1.6, 0.11, 8.68], [3.25, 3.61, 8.53], [-1.3, 3.58, 8.79], [3.15, 1.49, 8.89], [0.21, 1.31, 9.65], [-0.77, 5.84, 10.35], [0.17, 3.35, 10.4], [5.12, 0.08, 10.48], [2.9, 4.09, 10.59], [5.04, 2.14, 11.2], [1.92, 1.86, 11.98], [3.35, 6.52, 12.24], [3.62, 3.13, 12.35], [-1.27, 6.46, 12.35], [0.81, 6.41, 12.47], [-1.37, 4.38, 12.71], [2.2, 4.15, 13.48], [4.25, 2.13, 14.11], [2.15, 6.22, 14.18], [0.39, 2.96, 14.29], [1.36, 0.38, 14.37], [0.34, 5.03, 14.99], [3.91, 4.79, 15.76], [1.72, 2.77, 16.01], [-1.08, 6.05, 16.12], [3.8, 2.71, 16.12], [-0.82, 2.66, 16.24], [3.69, 0.63, 16.48], [0.57, 0.4, 17.25], [-0.46, 5.05, 17.87], [0.52, 2.46, 17.95], [2.38, 5.88, 18.06], [3.35, 3.29, 18.13], [5.4, 1.27, 18.76], [2.28, 1.04, 19.53], [3.72, 5.69, 19.77], [4.0, 2.29, 19.89], [-0.89, 5.62, 19.84], [1.18, 5.46, 20.05], [-1.05, 3.58, 20.39], [2.75, 3.35, 21.29], [4.61, 1.23, 21.71], [2.61, 5.54, 21.66], [0.87, 2.2, 21.82], [-1.45, 6.26, 21.8], [0.57, 4.08, 22.95], [4.02, 5.02, 24.07], [2.24, 1.77, 23.56], [-0.69, 5.74, 23.67], [4.38, 2.3, 23.61], [-0.23, 1.43, 23.86], [4.28, 0.49, 25.02], [1.1, 0.9, 26.23], [1.1, 2.75, 25.13], [3.11, 2.79, 26.2], [-0.27, 4.77, 36.59], [-1.88, 6.43, 34.26], [-0.27, 4.77, 31.95], [1.17, 0.01, 29.64], [-0.4, 4.66, 27.66], [2.94, 1.44, 36.59], [1.33, 3.1, 34.26], [2.94, 1.44, 31.95], [1.35, 3.2, 29.67], [3.19, 0.79, 26.85], [3.08, 4.77, 36.59], [1.47, 6.43, 34.26], [3.08, 4.77, 31.95], [1.57, 6.63, 29.45], [3.19, 4.51, 27.43], [-0.41, 1.44, 36.59], [4.68, 3.1, 34.26], [-0.41, 1.44, 31.95], [4.62, 3.07, 29.73], [3.16, 6.44, 25.33]], "relaxed_positions_A": [[3.96, 3.48, 6.61], [-0.62, 3.84, 6.8], [-0.66, 5.94, 7.01], [3.41, 5.75, 8.47], [1.19, 3.73, 8.37], [1.6, 0.11, 8.68], [3.25, 3.61, 8.53], [-1.3, 3.58, 8.79], [3.15, 1.49, 8.89], [0.21, 1.31, 9.65], [-0.77, 5.84, 10.35], [0.17, 3.35, 10.4], [5.12, 0.08, 10.48], [2.9, 4.09, 10.59], [5.04, 2.14, 11.2], [1.92, 1.86, 11.98], [3.35, 6.52, 12.24], [3.62, 3.13, 12.35], [-1.27, 6.46, 12.35], [0.81, 6.41, 12.47], [-1.37, 4.38, 12.71], [2.2, 4.15, 13.48], [4.25, 2.13, 14.11], [2.15, 6.22, 14.18], [0.39, 2.96, 14.29], [1.36, 0.38, 14.37], [0.34, 5.03, 14.99], [3.91, 4.79, 15.76], [1.72, 2.77, 16.01], [-1.08, 6.05, 16.12], [3.8, 2.71, 16.12], [-0.82, 2.66, 16.24], [3.69, 0.63, 16.48], [0.57, 0.4, 17.25], [-0.46, 5.05, 17.87], [0.52, 2.46, 17.95], [2.38, 5.88, 18.06], [3.35, 3.29, 18.13], [5.4, 1.27, 18.76], [2.28, 1.04, 19.53], [3.72, 5.69, 19.77], [4.0, 2.29, 19.92], [-0.89, 5.63, 19.85], [1.18, 5.49, 20.03], [-1.02, 3.59, 20.38], [2.76, 3.37, 21.31], [4.63, 1.22, 21.74], [2.58, 5.54, 21.68], [0.87, 2.24, 21.86], [-1.44, 6.28, 21.81], [0.61, 4.17, 22.9], [4.01, 5.08, 24.04], [2.25, 1.81, 23.59], [-0.69, 5.79, 23.68], [4.41, 2.33, 23.62], [-0.2, 1.51, 23.89], [4.31, 0.55, 25.0], [1.13, 0.96, 26.24], [1.16, 2.81, 25.17], [3.16, 2.81, 26.24], [-0.36, 3.62, 36.85], [-1.97, 5.28, 34.52], [-0.36, 3.62, 32.22], [0.99, 0.38, 29.5], [-0.43, 4.81, 27.83], [2.85, 0.28, 36.85], [1.24, 1.95, 34.52], [2.85, 0.29, 32.22], [1.42, 3.36, 29.65], [3.23, 0.8, 26.84], [2.99, 3.62, 36.85], [1.38, 5.28, 34.52], [2.99, 3.62, 32.22], [1.44, 6.68, 29.57], [3.25, 4.57, 27.47], [-0.5, 0.28, 36.85], [4.59, 1.95, 34.52], [-0.5, 0.29, 32.22], [4.69, 2.99, 29.7], [3.18, 6.48, 25.36]], "largest_force_eV_per_A": 0.028}, "notes_on_the_results": {"known_limit": "Against measurements of liquid metals on crystals with a gap, this method's works of separation did worse than predicting no change. They are those of ideal, clean faces, and can be many times the measured ones, above all on diamond, SiC and nitrides. Our DFT code often warns that a k-mesh, which is shifted off Γ, lacks the crystal's symmetry. For 107 bulk crystals with that warning, the HSE06 gaps were within 0.1 eV of VASP's. Its effect on the slabs is untested. ", "warnings": ["BiO₂'s bare levels, and so the dipole, are those of its partly filled plane, and may be far from a real surface's. So may the line-up, where the crystals hardly bond.", "The Fermi level has reached r²SCAN's own conduction band, whose carriers hold it back, so the barriers are less sure. The edges are read just behind the relaxed atoms.", "A negative barrier's size isn't reliable, since the edges were corrected after the charge had settled, and the k-mesh misses the band's extremum. It means that there is little or no barrier, and that the other is about the gap.", "The joined cell has rearranged, moving an atom of O in BiO₂ by 2.0 Å and an atom of In in In by 2.3 Å, and another search could end elsewhere.", "The crystals have begun to react or mix, and the values include that. These atoms have lost at least half of their shortest bonds to their own crystal, and are bonded to the other: 2 O of BiO₂ (from Bi to In) and 1 In of In (from In to O).", "The calculated cell of In differs in shape from its measured one by over 5%, so the fit and the strains may not be the real crystal's.", "In the joined cell, through much of the slab of In, some distances between neighbours have changed by about 0.4 Å beyond any strain, so it may no longer have the structure that is named."]}, "run_times": ["structure search with the learned potential PET-MAD and D3 (80 atoms): 299 s on 16 vCPUs (AMD EPYC).", "r²SCAN+rVV10 potentials and edges of a bulk crystal in our DFT code (12 atoms): 20 s on 16 vCPUs (AMD EPYC).", "HSE06 band edges of a bulk crystal in our DFT code (12 atoms): 13 s on 16 vCPUs (AMD EPYC).", "r²SCAN+rVV10 relaxation of a slab in our DFT code, 3 runs (20 to 80 atoms): 58 to 1,362 s each on 16 vCPUs (Intel Xeon).", "r²SCAN+rVV10 single point of a slab in our DFT code, 3 runs (20 to 80 atoms): 22 to 192 s each on 16 vCPUs (Intel Xeon)."]}